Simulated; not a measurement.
{"formula": "InS", "space_group": "R3m", "property": "large polarons", "method": {"name": "r²SCAN+rVV10, by Fröhlich's model and Feynman's solution of it, from the band masses, the Born charges and the vibrations at Γ, with the response to a field in r²SCAN", "program": "dft", "known_error": "In our tests on six simple semiconductors and halides, the electrons' coupling lay within 20% of the value that follows from measurements in five (listed by Devreese, arXiv:cond-mat/0004497) and was half of it in CuCl (whose measured phonon we took from memory), and holes, edges of d or f bands and compounds of Pb, Bi or Po weren't tested."}, "notes": ["Spin–orbit coupling is left out. Where an edge is made of the levels of In, other than s levels, it can change that carrier's mass severalfold, and the other values change with the mass.", "Masses are in electron masses, at the polar phonons' energy from each band edge, and α is the Fröhlich coupling. The model leaves out short-range forces, which can trap a carrier whatever its α.", "Here k is in the reciprocal vectors of the cell that is given.", "The remaining notes are on the crystal's structure and ground state.", "The gap in r²SCAN+rVV10 is typically 20 to 30% too narrow, by our tests."], "caution": "Some of these results are doubtful; see the notes after them.", "structure": {"cell": {"a": 3.869, "c": 24.354}, "sites": [["In", "3a", 0, 0, 0], ["In", "3a", 0, 0, 0.1146], ["S", "3a", 0, 0, 0.2853], ["S", "3a", 0, 0, 0.4959]], "relaxed_in": "r²SCAN+rVV10", "starting_structure": "a calculated one from the Open Quantum Materials Database"}, "values": {"electron_frohlich_coupling": 0.358, "electron_polaron_binding_meV": 14, "electron_polaron_mass_m_e": 0.19, "hole_frohlich_coupling": 0.703, "hole_polaron_binding_meV": 27, "hole_polaron_mass_m_e": 0.45, "mean_longitudinal_polar_phonon_meV": 38}, "ground_state": {"method": "r²SCAN+rVV10", "program": "dft", "energy_above_hull_meV_per_atom": 14, "magnetic_order": "none"}, "notes_on_the_results": {"notes": ["ε∞ is 6.25 and ε₀ is 8.77, and 1/ε∞ − 1/ε₀, as a mean over directions, is 0.0446. The longitudinal polar modes that screen most lie at about 38 meV.", "Electrons, at the zone-boundary point k = (0, 0, 1.5): the conductivity mass is 0.18, and α uses ⟨√m⟩² = 0.18. Summed over the polar modes, α is 0.36, and with a mean phonon of 38 meV the length √(ħ/2mω) is 23.9 Å. The polaron is bound by 13.6 meV, and its mass is 0.19.", "Holes, at the zone-boundary point k = (0, 0, 1.5): the conductivity mass is 0.37, and α uses ⟨√m⟩² = 0.61. Summed over the polar modes, α is 0.70, and with a mean phonon of 38 meV the length √(ħ/2mω) is 12.8 Å. The polaron is bound by 27.2 meV, and its mass is 0.45. With the band's anisotropy, the coupling is taken to add to the polaron's mass as α = 1.10 would in a round band. By direction and band, the masses run from about 0.13 to 2.1 or more, so one mass stands for them only roughly.", "With so narrow a calculated gap, ε∞ and a light band's mass can be far off, and the polarons' values with them.", "The remaining notes are on the crystal's structure and ground state.", "The crystal lies 14 meV per atom above another structure of this formula, a measured one (COD 1540925) in space group Pnnm."]}, "run_times": {"this_property": ["r²SCAN+rVV10 finite-difference Γ-point phonons with their ground state (4 atoms, 256 k-points): 27 s on 16 vCPUs (Intel Xeon).", "r²SCAN DFPT permittivity and Born charges with their ground state (4 atoms, 256 k-points, 1,372-point k-mesh for the density and further k-points of its own for the field's response): 77 s on 4 vCPUs (AMD EPYC).", "r²SCAN+rVV10 single point with band energies (4 atoms, 100 k-points, bands at 56 k-points): 9 s on 4 vCPUs (Intel Xeon).", "Together these used 13 vCPU-minutes."]}}